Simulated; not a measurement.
{"formula": "Ca2Pd3Ga4Sn", "space_group": "P-4m2", "property": "relaxed structure and formation energy", "method": {"name": "r²SCAN", "program": "dft", "known_error": "On alloys and other crystals with few anions or none in our tests, it missed measured formation enthalpies by 0.05 eV per atom and volumes by 1.5% on average. Its competing phases and elements may have used any of our builds. Put on one zero, their energies agreed within 0.13 meV per atom in nine of ten, but about one magnetic run in fifty ended in another state."}, "notes": ["A learned potential took the relaxation's first steps, and DFT finished it. No distortion of lower symmetry was looked for, except any that an order of spins or orbitals brings, so the crystal may be unstable against one.", "The values with spin–orbit coupling rest on a further run, with no atom moved. All the others leave it out.", "The hull is built from a list of measured and predicted phases of these elements, in the same method. Most of those were relaxed by a learned potential and then loosely by DFT, which in a few left the potential's cell as it was.", "In our tests the cohesive energies of 22 transition metals missed by 0.4 eV per atom on average, and a compound carries its elements' errors in proportion.", "The states at the Fermi level are averaged over about 0.1 eV.", "A label such as Pd1 counts that element's sites, in the structure's order.", "Our list of phases has no other structure of this formula, so none was compared.", "r²SCAN puts grey tin, the reference for Sn, about 0.1 eV per atom too far below white tin, the metal (against the real difference in Mehl et al., arXiv:2010.07168). So a metal's formation energy can be about 0.1 eV too high for each Sn atom, as our fit to measured intermetallics also finds, with a wide scatter. That changes its energy above the hull only where elemental Sn is a competing phase."], "structure": {"cell": {"a": 4.222, "c": 11.061}, "sites": [["Ca", "2g", 0, 0.5, 0.2598], ["Pd", "1a", 0, 0, 0], ["Pd", "2g", 0, 0.5, 0.6259], ["Ga", "1c", 0.5, 0.5, 0.5], ["Ga", "1d", 0, 0, 0.5], ["Ga", "2g", 0, 0.5, 0.8484], ["Sn", "1b", 0.5, 0.5, 0]], "relaxed_in": "r²SCAN", "before_relaxation": {"source": "a calculated one from the Alexandria database", "space_group": "P-4m2", "cell": {"a": 4.198, "c": 11.467}, "sites": [["Ca", "2g", 0, 0.5, 0.2608], ["Pd", "1a", 0, 0, 0], ["Pd", "2g", 0, 0.5, 0.6305], ["Ga", "1c", 0.5, 0.5, 0.5], ["Ga", "1d", 0, 0, 0.5], ["Ga", "2g", 0, 0.5, 0.8477], ["Sn", "1b", 0.5, 0.5, 0]]}}, "values": {"formation_energy_eV_per_atom": -0.663, "energy_above_hull_meV_per_atom": 48, "cohesive_energy_eV_per_atom": 3.77, "band_gap_eV": 0.0, "states_at_fermi_level_per_eV_per_atom": 0.43, "unenhanced_sommerfeld_coefficient_mJ_per_K2_per_mol_of_atoms": 1.0, "density_g_per_cm3": 6.71, "volume_Å3_per_atom": 19.71, "magnetic_order": "none", "formation_energy_with_spin_orbit_eV_per_atom": -0.661, "band_gap_with_spin_orbit_eV": 0.0, "states_at_fermi_level_with_spin_orbit_per_eV_per_atom": 0.43, "dimensions_of_bonding": 3, "is_polar": false, "nearest_neighbours_Å": {"Pd–Ga": 2.46, "Ga–Sn": 2.7, "Ca–Ga": 3.22}, "neighbours": {"Ca": "8 Ga (4 at 3.22 and 4 at 3.39 Å), 6 Pd (4 at 3.24 and 2 at 3.57 Å) and 2 Sn at 3.57 Å", "Pd1": "4 Ga at 2.70 Å, 4 Sn at 2.99 Å and 4 Ca at 3.57 Å [distorted cuboctahedron]", "Pd2": "5 Ga (1 at 2.46 and 4 at 2.53 Å) and 4 Ca at 3.24 Å", "Ga1 and Ga2": "4 Pd at 2.53 Å, 4 Ga at 2.99 Å and 4 Ca at 3.39 Å [distorted cuboctahedron]", "Ga3": "3 Pd (1 at 2.46 and 2 at 2.70 Å), 2 Sn at 2.70 Å and 4 Ca at 3.22 Å", "Sn": "4 Ga at 2.70 Å, 4 Pd at 2.99 Å and 4 Ca at 3.57 Å [distorted cuboctahedron]"}, "lowest_mixture_of_other_formulas": [{"formula": "CaPdGa3", "space_group": "Cmcm", "share_of_atoms": 0.5, "formation_energy_eV_per_atom": -0.653, "structure_is_by_analogy": true}, {"formula": "CaPdSn", "space_group": "Pnma", "share_of_atoms": 0.3, "formation_energy_eV_per_atom": -0.843, "structure_is_from": "the Materials Project"}, {"formula": "PdGa", "space_group": "P2_13", "share_of_atoms": 0.2, "formation_energy_eV_per_atom": -0.656, "structure_is_from": "the Materials Project"}], "energy_above_that_mixture_meV_per_atom": 48}, "notes_on_the_results": {"notes": ["The formation energy is relative to fcc Ca, fcc Pd (ferromagnetic in r²SCAN, unlike the real metal; the moments lower that metal by about 10 meV per Pd atom), α-Ga and grey Sn.", "No lower state came from starting with parallel or opposed spins."]}, "run_times": {"relaxation_and_ground_state": ["The learned potential PET-MAD, first guess at the structure, which DFT may not use (10 atoms): 14 s on 4 vCPUs (AMD EPYC).", "r²SCAN single point, 9 runs (10 atoms): from 11 s (216 k-points, light settings) to 27 s (196 k-points, spin-polarised, light settings) on 4 vCPUs (AMD EPYC), summing to 2.8 min.", "r²SCAN single point, 3 runs (20 atoms, spin-polarised, light settings): from 15 s (98 k-points) to 24 s (108 k-points) on 16 vCPUs (AMD EPYC), summing to 55 s.", "r²SCAN relaxation (10 atoms, 196 k-points, 6 steps): 34 s on 4 vCPUs (AMD EPYC).", "r²SCAN relaxation (10 atoms, 432 k-points, 5 steps): 17 s on 16 vCPUs (AMD EPYC).", "r²SCAN single point with band energies (10 atoms, 256 k-points, bands at 121 k-points): 18 s on 16 vCPUs (AMD EPYC).", "r²SCAN single point with density of states (10 atoms, 147 k-points, 1,176-point k-mesh for the density of states): 15 s on 16 vCPUs (AMD EPYC).", "r²SCAN+SOC single point with density of states (10 atoms, 147 k-points, 1,176-point k-mesh for the density of states): 42 s on 16 vCPUs (AMD EPYC).", "Together these used 54 vCPU-minutes."]}}